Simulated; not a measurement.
{"formula": "CuV3O8", "space_group": "Cm", "property": "electronic permittivity and Born charges", "method": {"name": "HSE06 perturbation theory, with the ions held, on the structure from r²SCAN, in its magnetic order", "program": "dft", "known_error": "In our tests of HSE06 on 15 magnetic insulators, beside four in which it gave no value or didn't finish, the electronic permittivity was typically 6% from the measured one, and no crystal's mean error was much over 10%, except in two compounds of Eu, whose values were 20 and 51% too high."}, "notes": ["HSE06, or a U, can also open a gap in a crystal that is really a metal, and an insulator's response then doesn't apply to it.", "The indices and the reflectance, at normal incidence, hold well below the gap and above the vibrations, and the polarisability is by Clausius and Mossotti's relation. A single permittivity is a mean over directions, and the single index and the reflectance follow from the mean electronic permittivity. The principal indices are listed lowest first, and the birefringence is their spread.", "Tensors have x along a and y in the plane of a and b, and a Born tensor is that of the atom at its site's listed position, with a row for each direction of the field. An element's sites are numbered in the structure's order.", "The structure's stability wasn't tested in HSE06.", "The remaining notes are on the crystal's structure and ground state.", "r²SCAN binds monovalent Cu in oxides too weakly against divalent Cu and the metal, by about 0.1 eV for each Cu atom in our test against measurement. So it makes Cu₂O unstable against CuO and Cu, though the real one is stable.", "Without a U, r²SCAN can turn an insulating oxide or halide with moments into a metal.", "r²SCAN can give a metal moments that are too large, or that the real one lacks, and can choose the wrong order."], "caution": "Some of these results are doubtful; see the notes after them.", "structure": {"cell": {"a": 12.062, "b": 3.422, "c": 7.543, "beta": 108.13}, "sites": [["Cu", "2a", 0, 0, 0], ["V", "2a", 0.0827, 0, 0.5011], ["V", "2a", 0.2924, 0, 0.0593], ["V", "2a", 0.3893, 0, 0.6026], ["O", "2a", 0.0568, 0, 0.2787], ["O", "2a", 0.1499, 0, 0.9669], ["O", "2a", 0.2465, 0, 0.5872], ["O", "2a", 0.3238, 0, 0.2843], ["O", "2a", 0.4512, 0, 0.8341], ["O", "2a", 0.575, 0, 0.5771], ["O", "2a", 0.8383, 0, 1.0063], ["O", "2a", 0.9255, 0, 0.5484]], "relaxed_in": "r²SCAN", "starting_structure": "a calculated one from the Materials Project"}, "values": {"electronic_permittivity": 10.1, "refractive_index": 3.18, "principal_refractive_indices": [2.16, 2.764, 4.235], "birefringence": 2.075, "reflectance_below_the_gap": 0.271, "electronic_polarisability_Å3_per_formula_unit": 26.5, "electronic_permittivity_tensor": [[16.3, 0, 4.4], [0, 7.64, 0], [4.4, 0, 6.33]], "born_charges_e": [{"site": "Cu", "mean": 3.16, "tensor": [[3.05, 0, 3.6], [0, 1.96, 0], [0.28, 0, 4.46]]}, {"site": "V1", "mean": 3.85, "tensor": [[2.53, 0, -2.14], [0, 5.77, 0], [-0.29, 0, 3.24]]}, {"site": "V2", "mean": 4.15, "tensor": [[2.96, 0, 1.83], [0, 5.08, 0], [0.34, 0, 4.42]]}, {"site": "V3", "mean": 3.94, "tensor": [[0.77, 0, 0.83], [0, 5.59, 0], [-0.68, 0, 5.45]]}, {"site": "O1", "mean": -2.86, "tensor": [[-0.59, 0, -7.99], [0, -0.88, 0], [0.24, 0, -7.12]]}, {"site": "O2", "mean": -1.73, "tensor": [[-3.44, 0, -0.9], [0, -0.58, 0], [-1.47, 0, -1.16]]}, {"site": "O3", "mean": 3.33, "tensor": [[10.24, 0, 2.88], [0, -0.55, 0], [3.91, 0, 0.29]]}, {"site": "O4", "mean": -1.56, "tensor": [[-0.52, 0, -0.55], [0, -0.78, 0], [-0.02, 0, -3.37]]}, {"site": "O5", "mean": -2.98, "tensor": [[-1.66, 0, -3.85], [0, -1.76, 0], [-0.44, 0, -5.51]]}, {"site": "O6", "mean": -3.93, "tensor": [[-7.35, 0, 4.18], [0, -5.13, 0], [-2.0, 0, 0.69]]}, {"site": "O7", "mean": -2.12, "tensor": [[-1.3, 0, -0.06], [0, -4.04, 0], [0.68, 0, -1.01]]}, {"site": "O8", "mean": -3.26, "tensor": [[-4.71, 0, 2.18], [0, -4.69, 0], [-0.52, 0, -0.38]]}]}, "ground_state": {"method": "r²SCAN", "program": "dft", "energy_above_hull_meV_per_atom": 53, "magnetic_order": "ferrimagnetic", "kind_of_order_is_decided_in_this_method": false}, "notes_on_the_results": {"notes": ["For one entry of the Born tensor of the site O3, PBEsol+U, on its own structure, gives −6.92 e and HSE06 gives 10.24 e. So large a difference is rare in our runs, and either calculation's Born charges may be far off, as may any figure that rests on them.", "The crystal has no gap in r²SCAN, and a separate run found one of 0.38 eV in HSE06.", "Where the gap without exact exchange is narrow or closed, as it is here, HSE06's electronic permittivity can be far off.", "In HSE06, a Born charge on O is over +5 e in one direction, as in very few of our runs. So the electrons may be near an instability, and these values far off.", "The remaining notes are on the crystal's structure and ground state.", "The crystal's relaxation moved far from the starting structure.", "Another structure of this formula, one from OQMD in space group C2/m, lies 13 meV per atom below the crystal.", "The magnetic order is undecided, since the lowest states are too close to rank with confidence."]}, "run_times": {"this_property": ["HSE06 single point (12 atoms, 60 k-points, spin-polarised): 52 s on 16 vCPUs (AMD EPYC).", "HSE06 DFPT permittivity and Born charges with their ground state (12 atoms, 60 k-points, further k-points of its own for the field's response, spin-polarised): 18 min on 32 vCPUs (Intel Xeon).", "Together these used 10 vCPU-hours."]}}